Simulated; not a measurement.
{"formula": "CrF5", "space_group": "P2_12_12_1", "property": "refractive index and optical absorption", "method": {"name": "r²SCAN+U+rVV10 by independent particles, moved to HSE06's gap, without excitons, local fields, phonons or spin–orbit coupling", "program": "dft", "known_error": "We have no test on magnets, and in our tests on 54 other crystals with direct gaps over 1.2 eV, it missed the refractive index measured below the gap by 3% on average."}, "notes": ["The onsets share the error of HSE06's gap. In our tests on 44 magnetic insulators of 3d metals, HSE06 missed the measured gap, mostly an edge of absorption, by 0.7 eV on average, and was usually too wide.", "Coordinates of k are in the reciprocal axes of the conventional cell.", "The remaining notes are on the crystal's structure and ground state.", "In our tests on five chlorides and bromides, the gap in r²SCAN with a U was up to 1.5 eV too narrow. We have tested no fluoride, whose gap may be several eV too narrow.", "r²SCAN+U+rVV10 can choose the wrong magnetic order, or give one to a crystal that really has none."], "caution": "Some of these results are doubtful; see the notes after them.", "values": {"refractive_index_at_long_wavelengths": 1.74, "electronic_permittivity": 3.02, "refractive_index_at_589_nm": 1.79, "refractive_index_at_589_nm_by_polarisation": {"along a": 1.74, "along b": 1.86, "along c": 1.77}, "birefringence_at_long_wavelengths": 0.107, "birefringence_at_589_nm": 0.117, "abbe_number": 18, "onset_of_direct_absorption_at_1_per_μm_eV": 3.17, "onset_above_band_gap_eV": 0.02, "onset_of_direct_absorption_at_10_per_μm_eV": 5.0, "direct_absorption_at_589_nm_per_μm": 0, "efficiency_of_an_ideal_solar_cell_0.5_μm_thick_by_direct_absorption_percent": 2.0}, "structure": {"cell": {"a": 5.052, "b": 5.097, "c": 12.605}, "sites": [["Cr", "4a", 0.2071, 0.1402, 0.4021], ["F", "4a", 0.0208, 0.347, 0.5095], ["F", "4a", 0.0725, 0.631, 0.1744], ["F", "4a", 0.1155, 0.0365, 0.8119], ["F", "4a", 0.1235, 0.8845, 0.4817], ["F", "4a", 0.1943, 0.558, 0.862]], "relaxed_in": "r²SCAN+U+rVV10 (U = 1 eV on Cr)", "starting_structure": "a guess, made by putting other elements into another crystal's structure, and relaxing or resizing it with learned potentials"}, "ground_state": {"method": "r²SCAN+U+rVV10", "program": "dft", "energy_above_hull_meV_per_atom": 9, "magnetic_order": "antiferromagnetic"}, "notes_on_the_results": {"notes": ["Every transition is moved up by 2.03 eV, which makes the least direct gap 3.17 eV, as in HSE06. The band gap in HSE06 is 3.15 eV, and without phonons nothing is absorbed between the two.", "The transition across r²SCAN+U+rVV10's least direct gap, at the zone-boundary point k = (0.5, 0, 0.5), is forbidden or nearly so: its Kane energy 2|p|²/m is under 0.01 eV. No transition at that point up to 3.0 eV higher has a mean Kane energy of 1 eV.", "Up to 10 eV, the mean ε₂, smoothed by 0.1 eV, has 5 peaks, of which the lowest in energy and the most prominent are 0.48 at 3.3 eV, 4.2 at 5.4 eV, 3.9 at 6.3 eV and 4.9 at 9.5 eV.", "Sunlight (AM1.5G) offers 1.2 mA/cm² above the band gap of 3.15 eV, of which a film 500 nm thick on a mirror, with no reflection at its front, absorbs 0.8. With only the radiative loss of a perfect absorber with that gap, a film's efficiency would be 2.0%. That is as uncertain as the absorption near the edge.", "The shift exceeds the gap that it corrects, so the strength of the absorption near the edge is uncertain. Where that absorption is strong, the index is uncertain too, even at long wavelengths. In a magnet one shift for all transitions is crude, and those within an ion's own shell, which colour many such crystals, are missing. Local fields would lower the index and the absorption most for light polarised perpendicular to its chains.", "The remaining notes are on the crystal's structure and ground state.", "The crystal lies 9 meV per atom above another structure of this formula, one from the Materials Project in space group Pbcm."]}, "run_times": {"this_property": ["HSE06 single point with band energies (24 atoms, 24 k-points, bands at 4 k-points, spin-polarised): 81 s on 16 vCPUs (AMD EPYC).", "r²SCAN+U+rVV10 single point with independent-particle optics (24 atoms, 144 k-points, 72-point k-mesh for the optics, 189 bands, k·p interpolation between the k-points, spin-polarised): 90 s on 16 vCPUs (AMD EPYC).", "r²SCAN+U+rVV10 single point with independent-particle optics (24 atoms, 144 k-points, 1 k-point for the optics, 51 empty bands, spin-polarised): 2.4 min on 16 vCPUs (AMD EPYC).", "Together these used 83 vCPU-minutes."]}}